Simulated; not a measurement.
{"formula": "Cs2RbAlCl6", "space_group": "Fm-3m", "property": "Bader charges", "method": {"name": "r²SCAN+rVV10, with Bader's analysis of the density", "program": "our DFT code", "known_error": "In our tests on over 100 crystals, our DFT code's and VASP's mean charges of an element differed by 0.01 e in the median, and by about 0.3 e at most, in perchlorates, where our DFT code's match a calculation with all the electrons."}, "notes": ["A Bader charge is not an oxidation state: in a salt it's usually smaller, and in an alloy it also counts how the atoms share the space.", "Our own script averages the atoms' charges, and gives any maximum of the density on a bond between two like atoms of a non-metal or metalloid to those atoms.", "The remaining notes are on the crystal's structure and ground state.", "The gap of a halide in r²SCAN+rVV10 is typically 25 to 35% too narrow, by our tests."], "structure": {"cell": {"a": 10.733}, "sites": [["Cs", "8c", 0.25, 0.25, 0.25], ["Rb", "4a", 0, 0, 0], ["Al", "4b", 0.5, 0.5, 0.5], ["Cl", "24e", 0.2833, 0, 0]], "relaxed_in": "r²SCAN+rVV10", "starting_structure": "a calculated one from the Open Quantum Materials Database"}, "values": {"mean_charges_e": {"Cs": 0.89, "Rb": 0.85, "Al": 2.48, "Cl": -0.85}, "mean_basin_volumes_Å3": {"Cs": 40.4, "Rb": 24.9, "Al": 4.1, "Cl": 33.1}}, "ground_state": {"method": "r²SCAN+rVV10", "program": "our DFT code", "energy_above_hull_meV_per_atom": 15, "magnetic_order": "none"}, "run_times": {"this_property": ["Our DFT code, r²SCAN+rVV10 single point with Bader charges (10 atoms, 5×5×5 k-mesh): 22 s on 4 vCPUs (Intel Xeon)."]}}